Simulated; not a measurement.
{"formula": "BiCdO2Cl", "space_group": "P2_1/m", "property": "relaxed structure and formation energy", "method": {"name": "r²SCAN+rVV10", "program": "dft", "known_error": "On layered crystals in our tests, it missed measured formation enthalpies by 0.08 eV per atom and volumes by 1.9% on average. Its competing phases and elements may have used any of our builds. Put on one zero, their energies agreed within 0.13 meV per atom in nine of ten, but about one magnetic run in fifty ended in another state."}, "notes": ["A learned potential took the relaxation's first steps, and DFT finished it. No distortion of lower symmetry was looked for, except any that an order of spins or orbitals brings, so the crystal may be unstable against one.", "The values with spin–orbit coupling rest on a further run, with no atom moved. All the others leave it out. In our tests on four compounds of Pb, formation energies lay 0.12 eV per atom below measured enthalpies on average without the coupling, and 0.03 below with it.", "The hull is built from a list of measured and predicted phases of these elements, in the same method. Most of those were relaxed by a learned potential and then loosely by DFT, which in a few left the potential's cell as it was.", "Without spin–orbit coupling, which lowers free atoms of Tl, Pb, Bi and Po, the cohesive energy is too high.", "A label such as O1 counts that element's sites, in the structure's order.", "Our list of phases has no other structure of this formula, so none was compared.", "Without spin–orbit coupling, a wide gap in r²SCAN+rVV10 of an oxide of Bi is typically within about 10% of the measured edge of absorption."], "structure": {"cell": {"a": 6.035, "b": 4.132, "c": 7.586, "beta": 101.66}, "sites": [["Bi", "2e", 0.193, 0.25, 0.406], ["Cd", "2e", 0.1616, 0.25, 0.9083], ["O", "2e", 0.956, 0.25, 0.5921], ["O", "2e", 0.9876, 0.25, 0.1467], ["Cl", "2e", 0.5448, 0.25, 0.8171]], "relaxed_in": "r²SCAN+rVV10", "before_relaxation": {"source": "a measured one from the Crystallography Open Database", "space_group": "P2_1/m", "cell": {"a": 6.059, "b": 4.14, "c": 7.588, "beta": 101.53}, "sites": [["Bi", "2e", 0.1899, 0.25, 0.4046], ["Cd", "2e", 0.1637, 0.25, 0.9092], ["O", "2e", 0.945, 0.25, 0.6], ["O", "2e", 0.987, 0.25, 0.136], ["Cl", "2e", 0.536, 0.25, 0.8182]]}}, "values": {"formation_energy_eV_per_atom": -1.435, "energy_above_hull_meV_per_atom": 0, "cohesive_energy_eV_per_atom": 3.61, "band_gap_eV": 3.47, "gap_is_direct": false, "least_direct_gap_eV": 3.57, "density_g_per_cm3": 6.97, "volume_Å3_per_atom": 18.53, "magnetic_order": "none", "formation_energy_with_spin_orbit_eV_per_atom": -1.353, "band_gap_with_spin_orbit_eV": 3.37, "least_direct_gap_with_spin_orbit_eV": 3.49, "dimensions_of_bonding": 3, "is_polar": false, "nearest_neighbours_Å": {"Bi–O": 2.1, "Cd–O": 2.26, "Cd–Cl": 2.54}, "neighbours": {"Bi": "4 O (1 at 2.10, 1 at 2.20 and 2 at 2.25 Å) and 3 Cl (2 at 3.27 and 1 at 3.40 Å)", "Cd": "4 O (2 at 2.26, 1 at 2.27 and 1 at 2.47 Å) and 3 Cl (1 at 2.54 and 2 at 3.20 Å) [1 more Cl at 3.65 Å]", "O1": "3 Bi (1 at 2.20 and 2 at 2.25 Å) and 1 Cd at 2.47 Å", "O2": "1 Bi at 2.10 Å and 3 Cd (2 at 2.26 and 1 at 2.27 Å)", "Cl": "3 Cd (1 at 2.54 and 2 at 3.20 Å) and 3 Bi (2 at 3.27 and 1 at 3.40 Å)"}, "shortest_distances_of_other_pairs_Å": {"Cd–Cd": 3.33, "Bi–Cd": 3.53, "Bi–Bi": 3.62}, "lowest_mixture_of_other_formulas": [{"formula": "BiOCl", "space_group": "P4/nmm", "share_of_atoms": 0.6, "formation_energy_eV_per_atom": -1.504, "structure_is_from": "the Materials Project"}, {"formula": "CdO", "space_group": "Fm-3m", "share_of_atoms": 0.4, "formation_energy_eV_per_atom": -1.313, "structure_is_from": "the Materials Project"}], "energy_above_that_mixture_meV_per_atom": -7}, "measured": ["Measured at 293 K: a = 6.059 Å, b = 4.140 Å, c = 7.588 Å and β = 101.53° (Kirik et al., Acta Crystallographica C, 2001; COD 2012362). The relaxed volume is 0.7% smaller. In the measured cell, the relaxed fractional coordinates put every atom within 0.10 Å of its measured place.", "Measured: volume 18.65 Å³/atom (293 K, diffraction)."], "notes_on_the_results": {"notes": ["Through its 4 O and 3 Cl, Bi shares a face with 1 Cd, edges with 6 Bi and 3 Cd, and corners with 6 Cd. Through its 4 O and 3 Cl, Cd shares a face with 1 Bi, edges with 3 Bi and 6 Cd, and corners with 6 Bi.", "The strongest bonds, judged by their lengths, form layers, but the longer bonds between those, of which the shortest is Cd–Cl at 3.20 Å, add up to enough for the network to count as three-dimensional. They wouldn't if all were about 0.1 Å longer, so calling it three-dimensional says little about how firmly the layers hold.", "The formation energy is relative to rhombohedral Bi, hcp Cd, O₂ molecules and Cl₂ molecules.", "The relaxed crystal is itself among the listed phases, one from the Materials Project, and the Materials Project or the COD lists a sample in its space group.", "No moments survive from a start with parallel spins.", "The band gap is indirect, from a point near k = (0.19, 0, 0.23) to the zone-boundary point k = (0, 0, 0.5). At their nearest, the two edges' k-points lie 0.28 Å⁻¹ apart. The least direct gap lies at the zone-boundary point k = (0, 0, 0.5). Here k is in the reciprocal axes of the conventional cell."]}, "run_times": {"relaxation_and_ground_state": ["r²SCAN+rVV10 single point, 2 runs (10 atoms): 7 s (36 k-points) and 12 s (48 k-points, spin-polarised) on 4 vCPUs (Intel Xeon).", "r²SCAN+rVV10 relaxation, 2 runs (10 atoms): 9 s (200 k-points, 2 steps) and 11 s (48 k-points, 8 steps) on 16 vCPUs (Intel Xeon).", "r²SCAN+rVV10 single point with band energies (10 atoms, 48 k-points, bands at 121 k-points): 18 s on 16 vCPUs (Intel Xeon).", "r²SCAN+rVV10 single point with band energies (10 atoms, 48 k-points, bands at 41 k-points): 13 s on 4 vCPUs (Intel Xeon).", "r²SCAN+rVV10+SOC single point with band energies (10 atoms, 36 k-points, bands at 13 k-points): 9 s on 16 vCPUs (Intel Xeon).", "Together these used 15 vCPU-minutes."]}}